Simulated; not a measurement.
{"formula": "YCo2Sb2", "space_group": "P4/nmm", "property": "relaxed structure and formation energy", "method": {"name": "r²SCAN", "program": "dft", "known_error": "On magnetic metals in our tests, it missed measured formation enthalpies by 0.08 eV per atom and volumes by 2% on average. Its competing phases and elements may have used any of our builds. Put on one zero, their energies agreed within 0.13 meV per atom in nine of ten, but about one magnetic run in fifty ended in another state."}, "notes": ["The values with spin–orbit coupling rest on a further run, with no atom moved and the spins started along c. All the others leave it out.", "The hull is built from a list of measured and predicted phases of these elements, in the same method. Most of those were relaxed by a learned potential and then loosely by DFT, which in a few left the potential's cell as it was.", "In our tests the cohesive energies of 22 transition metals missed by 0.4 eV per atom on average, and a compound carries its elements' errors in proportion.", "The states at the Fermi level are averaged over about 0.1 eV.", "A label such as Co1 counts that element's sites, in the structure's order.", "The formation energy is relative to hcp Y (ferromagnetic in r²SCAN, unlike the real metal; the moments lower that metal by about 40 meV per Y atom), ferromagnetic fcc Co (lower in r²SCAN than its usual form) and rhombohedral Sb.", "Our list of phases has no other structure of this formula, so none was compared.", "r²SCAN puts the magnetic metals Cr, Fe and Co too low in energy beside many of their compounds, so one that has been made can seem unstable, most of all where that element is among its competing phases. In our tests, the formation energies of CoSb, Co₂P, Zr₂Co, HfCo₂, FeGe, FeSi and Cr₃Si lay about 0.1 to 0.2 eV per atom above measured ones, but those of Pt's alloys with Cr or Fe (CrPt₃, FePt, FePt₃ and Fe₃Pt) lay about as far below.", "r²SCAN can give a metal moments that are too large, or that the real one lacks, and can choose the wrong order."], "caution": "Some of these results are doubtful; see the notes after them.", "structure": {"origin_choice": 2, "cell": {"a": 4.36, "c": 9.865}, "sites": [["Y", "2c", 0.25, 0.25, 0.2393], ["Co", "2a", 0.75, 0.25, 0], ["Co", "2c", 0.25, 0.25, 0.62], ["Sb", "2b", 0.75, 0.25, 0.5], ["Sb", "2c", 0.25, 0.25, 0.8686]], "relaxed_in": "r²SCAN", "before_relaxation": {"source": "a guess, made by putting other elements into a structure that a learned potential had relaxed, and scaling its cell", "space_group": "P4/nmm", "origin_choice": 2, "cell": {"a": 4.305, "c": 9.987}, "sites": [["Y", "2c", 0.25, 0.25, 0.2582], ["Co", "2a", 0.75, 0.25, 0], ["Co", "2c", 0.25, 0.25, 0.6153], ["Sb", "2b", 0.75, 0.25, 0.5], ["Sb", "2c", 0.25, 0.25, 0.859]]}}, "values": {"formation_energy_eV_per_atom": -0.391, "energy_above_hull_meV_per_atom": 207, "cohesive_energy_eV_per_atom": 4.12, "band_gap_eV": 0.0, "states_at_fermi_level_per_eV_per_atom": 0.52, "unenhanced_sommerfeld_coefficient_mJ_per_K2_per_mol_of_atoms": 1.22, "density_g_per_cm3": 7.97, "volume_Å3_per_atom": 18.75, "magnetic_order": "ferromagnetic", "kind_of_order_is_decided_in_this_method": false, "net_moment_μB_per_formula_unit": 0.79, "formation_energy_with_spin_orbit_eV_per_atom": -0.388, "band_gap_with_spin_orbit_eV": 0.0, "states_at_fermi_level_with_spin_orbit_per_eV_per_atom": 0.52, "dimensions_of_bonding": 3, "is_polar": false, "nearest_neighbours_Å": {"Co–Sb": 2.45, "Y–Co": 3.21}, "neighbours": {"Y": "8 Co (4 at 3.21 and 4 at 3.38 Å) and 8 Sb (4 at 3.26 and 4 at 3.37 Å) [1 more Sb at 3.66 Å]", "Co1": "4 Sb at 2.54 Å, 4 Co at 3.08 Å and 4 Y at 3.21 Å", "Co2": "5 Sb (1 at 2.45 and 4 at 2.48 Å) and 4 Y at 3.38 Å", "Sb1": "4 Co at 2.48 Å, 4 Sb at 3.08 Å and 4 Y at 3.37 Å", "Sb2": "5 Co (1 at 2.45 and 4 at 2.54 Å) and 4 Y at 3.26 Å [1 more Y at 3.66 Å]"}, "lowest_mixture_of_other_formulas": [{"formula": "YSb", "space_group": "Fm-3m", "share_of_atoms": 0.4, "formation_energy_eV_per_atom": -1.399, "structure_is_from": "the Materials Project"}, {"formula": "Co", "share_of_atoms": 0.333}, {"formula": "CoSb3", "space_group": "Im-3", "share_of_atoms": 0.267, "formation_energy_eV_per_atom": -0.142, "structure_is_from": "the Materials Project"}], "energy_above_that_mixture_meV_per_atom": 207}, "notes_on_the_results": {"notes": ["DFT reaches this structure both by itself and after a learned potential has taken the relaxation's first steps. No distortion of lower symmetry was looked for, except any that an order of spins or orbitals brings, so the crystal may be unstable against one.", "The magnetic order is undecided, since the lowest states are too close to rank with confidence."]}, "run_times": {"relaxation_and_ground_state": ["The learned potential PET-OMat, first guess at the structure, which DFT may not use (10 atoms): 8 s on 4 vCPUs (AMD EPYC).", "r²SCAN single point, 5 runs (10 atoms): from 6 s (256 k-points, light settings) to 19 s (64 k-points, spin-polarised) on 4 vCPUs, summing to 61 s.", "r²SCAN single point, 11 runs (spin-polarised): from 8 s (10 atoms, 486 k-points) to 68 s (40 atoms, 64 k-points, light settings) on 16 vCPUs, summing to 4.8 min.", "r²SCAN relaxation, 3 runs (spin-polarised): from 20 s (10 atoms, 100 k-points, 6 steps) to 52 s (20 atoms, 100 k-points, 6 steps) on 16 vCPUs (Intel Xeon), summing to 95 s.", "r²SCAN single point with band energies (10 atoms, 512 k-points, bands at 126 k-points, spin-polarised): 18 s on 16 vCPUs (Intel Xeon).", "r²SCAN single point with density of states (10 atoms, 147 k-points, 1,176-point k-mesh for the density of states, spin-polarised): 28 s on 16 vCPUs (Intel Xeon).", "r²SCAN+SOC single point with density of states (10 atoms, 147 k-points, 1,176-point k-mesh for the density of states): 73 s on 16 vCPUs (Intel Xeon).", "Together these used 2.3 vCPU-hours."]}}